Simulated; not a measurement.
{"formula": "Ba4B2ON4", "space_group": "Cmce", "property": "Seebeck coefficient against doping and temperature", "of": {"carriers": "holes"}, "method": {"name": "Boltzmann equation at a constant relaxation time, on HSE06's bands with spin–orbit coupling, as our own script fitted them to its levels and r²SCAN's", "program": "The DFT code and BoltzTraP2 26.3.1"}, "notes": ["BoltzTraP2 interpolated the bands from 131 k-points that symmetry leaves distinct, and misses further points near the edges by about 6 meV.", "Each mass is that of one parabolic band with as many holes and the same conductivity or Seebeck coefficient.", "While one sign of carrier conducts, the coefficient depends on how the relaxation time changes with energy, and not on its length. The second set of values has scattering in proportion to the density of states, which in doped crystals missed measurements by more, nearly always falling short, and sometimes had the wrong sign.", "The highest power factor is sought among the dopings of 10¹⁷ to 10²¹ per cm³ that give the coefficient the carriers' own sign, and leave the Fermi level within 0.5 eV of the gap.", "Doping only moves the Fermi level in the static crystal's bands, which is crude at 10²¹ per cm³. Phonon drag and polarons are left out, and whether the crystal can be so doped or so heated isn't calculated.", "The remaining notes are on the crystal's structure and ground state.", "The gap in r²SCAN is typically 20 to 30% too narrow, by our tests."], "caution": "Some of these results are doubtful; see the notes after them.", "structure": {"cell": {"a": 15.813, "b": 7.295, "c": 7.323}, "sites": [["Ba", "8d", 0.1741, 0, 0], ["Ba", "8f", 0, 0.1936, 0.3065], ["B", "8d", 0.3623, 0, 0], ["O", "4a", 0, 0, 0], ["N", "16g", 0.1342, 0.13, 0.6289]], "relaxed_in": "r²SCAN", "starting_structure": "a measured one from the Crystallography Open Database"}, "values": {"net_doping_per_cm3": [1e+18, 1e+19, 1e+20, 1e+21], "seebeck_coefficient_microvolt_per_K": {"300 K": [658, 459, 260, 69], "600 K": [718, 520, 322, 131], "900 K": [765, 567, 369, 177]}, "seebeck_coefficient_with_scattering_by_density_of_states_microvolt_per_K": {"300 K": [646, 447, 248, 44], "600 K": [689, 490, 291, 87], "900 K": [724, 526, 327, 127]}, "seebeck_coefficient_by_axis_microvolt_per_K": {"a": {"300 K": [684, 485, 287, 109], "600 K": [790, 592, 396, 215], "900 K": [848, 650, 452, 260]}, "b": {"300 K": [657, 458, 260, 70], "600 K": [720, 522, 324, 134], "900 K": [767, 569, 371, 179]}, "c": {"300 K": [658, 459, 260, 67], "600 K": [715, 516, 318, 125], "900 K": [760, 562, 364, 171]}}, "conductivity_over_relaxation_time_1e18_per_ohm_m_s": {"300 K": [0.018, 0.18, 1.7, 15], "600 K": [0.014, 0.14, 1.3, 11], "900 K": [0.0097, 0.097, 0.96, 8.2]}, "conductivity_over_relaxation_time_by_axis_1e18_per_ohm_m_s": {"a": {"300 K": [0.00044, 0.0044, 0.045, 0.5], "600 K": [0.0005, 0.005, 0.051, 0.54], "900 K": [0.00052, 0.0053, 0.053, 0.53]}, "b": {"300 K": [0.026, 0.26, 2.5, 22], "600 K": [0.02, 0.2, 2.0, 16], "900 K": [0.014, 0.14, 1.4, 12]}, "c": {"300 K": [0.027, 0.27, 2.6, 23], "600 K": [0.02, 0.2, 2.0, 16], "900 K": [0.014, 0.14, 1.4, 12]}}, "fermi_level_below_the_valence_band_top_eV": {"300 K": [-0.15, -0.09, -0.02, 0.08], "600 K": [-0.34, -0.22, -0.1, 0.05], "900 K": [-0.56, -0.38, -0.2, 0.0]}, "conductivity_mass_in_electron_masses": {"300 K": [1.6, 1.6, 1.6, 1.9], "600 K": [2.1, 2.1, 2.1, 2.5], "900 K": [2.9, 2.9, 2.9, 3.4]}, "seebeck_mass_in_electron_masses": {"300 K": [3.6, 3.6, 3.4, 2.4], "600 K": [2.9, 2.9, 2.8, 2.5], "900 K": [2.7, 2.7, 2.7, 2.6]}, "highest_power_factor_over_relaxation_time_1e10_W_per_m_K2_s": {"300 K": 14, "600 K": 21, "900 K": 26}, "doping_at_that_power_factor_per_cm3": {"300 K": 3e+20, "600 K": 5e+20, "900 K": 9e+20}, "seebeck_coefficient_at_that_power_factor_microvolt_per_K": {"300 K": 178, "600 K": 182, "900 K": 186}, "gap_of_these_bands_eV": 4.01}, "ground_state": {"method": "r²SCAN", "program": "dft", "energy_above_hull_meV_per_atom": 0, "magnetic_order": "none"}, "notes_on_the_results": {"notes": ["The bands are r²SCAN's, corrected by a fit to HSE06's own levels at 50 k-points. Near the edges the fit misses a point that is left out of it by about 7 meV, on average.", "The bands have a gap of 4.01 eV, against a gap of 3.25 eV in r²SCAN with spin–orbit coupling.", "Within 0.3 eV of their top, the valence bands have maxima at the zone-boundary point k = (0.5, 0.5, 0.5) (one valley, shared by 2 bands), at a point near k = (0.02, 0.38, 0.38) (4 valleys, 0.18 eV lower) and at Γ (one valley, 0.18 eV lower). Here k is in the reciprocal axes of the conventional cell. Valleys with a barrier of under 15 meV between them count as one.", "The values without an axis are for grains of all orientations side by side. It can conduct under 5% as well along a as it does at best, so the coefficient there is of little use."], "on_the_method": {"known_error": "In our only tests with gaps over 1 eV in r²SCAN, on three oxides and TiCoSb, whose gaps reach 2.2 eV, it fell short of all 14 measured coefficients, typically by a third."}}, "run_times": {"this_property": ["r²SCAN+SOC single point with band energies, 7 runs (22 atoms, 36 k-points): from 21 s (bands at 7 k-points) to 74 s (bands at 63 k-points) on 16 vCPUs (AMD EPYC), summing to 4.4 min.", "Gaussian-process model of a hybrid's correction to the bands, 4 runs: 1 to 2 s each on 4 vCPUs (AMD EPYC), summing to 6 s.", "HSE06+SOC single point with band energies, 7 runs (22 atoms, 3×3×3 k-mesh, bands at 6 k-points, light settings): 1.9 to 2.3 min each on 32 vCPUs (AMD EPYC), summing to 15 min.", "BoltzTraP2, band interpolation and Boltzmann transport (22 atoms, 18 bands, 131 irreducible k-points): 4 s on 4 vCPUs (AMD EPYC).", "BoltzTraP2, band interpolation and search for valleys (22 atoms, 18 bands, 131 irreducible k-points): 2 s on 4 vCPUs (AMD EPYC).", "Together these used 9.1 vCPU-hours."]}}